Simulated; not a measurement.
{"property": "capture of carriers at a defect's level", "host": "wurtzite GaN", "formula": "GaN", "space_group": "P6_3mc", "defect": "B on a site of Ga next to F on a site of N", "symbol": "B_Ga–F_N", "level": "(+1/0)", "method": "Every value is calculated by DFT, and not measured, in our plane-wave PAW DFT code. Each is under its method's name: the screened hybrid HSE06; DD-r²SCAN, which is r²SCAN with a share of 1/ε∞ = 0.184 of unscreened exact exchange; the middle-range hybrid HISS; or plain r²SCAN, whose gap is too narrow. The cell has 156 sites, on r²SCAN's lattice, with one mean-value k-point and smooth cutoffs centred on 510 eV (HSE06 and HISS) and 570 eV (DD-r²SCAN and r²SCAN). Each charge's start came from a search of many sites, shapes and spins in r²SCAN and HSE06, on an earlier build. HSE06 relaxed those starts. To find two states that a downhill path joins, one charge's structure is then given the other charge and relaxed. Each method relaxed both states at those spins, and followed each along the line through the minima, with closed shells kept unpolarised. Lower electronic states were searched for at both minima's structures, and not at the other points. The points take a looser SCF tolerance than the default, which moved a test's energy by under 0.2 meV. Where the carrier leaves its orbital on the defect, the difference of the two curves is extended as a straight line. Levels have Kumagai and Oba's correction (Phys. Rev. B 89, 195205), and count from that method's own band edges. The ions beyond the cell are added, as a second vibration that a point charge displaces, to the relaxation energies, Huang–Rhys factors, light, barriers and cross-sections. Cross-sections follow Alkauskas, Yan and Van de Walle (Phys. Rev. B 90, 075202), on each method's anharmonic curves. All take HSE06's electron–phonon coupling with the bands within 26 meV of the edge, uncorrected for the cell's charge, and a point charge's Sommerfeld factor at HSE06's harmonic mean mass. That analysis is by our own code. There is no spin–orbit coupling, dispersion term, vibrational entropy or narrowing of the gap by vibrations.", "lab_check": {"result": "This kind missed most of the marks that were set before it was compared with measurements. Only its levels passed. The figures are HSE06's, mostly for Si, Ge and GaN, and no gate oxide or silicon nitride was checked.", "levels": "Passed in HSE06 and DD-r²SCAN, and missed in the other two. 55 of 57 were found, and missed by 0.13 eV on average (10% of the gap), and by up to 0.67. DD-r²SCAN's missed by 0.13, HISS's by 0.18 and r²SCAN's by 0.28. Differences within a host missed by 0.14 eV, which is 90% of their mean size, though those over 0.2 eV had the right sign in 93% of pairs. The only three in oxides (Ga₂O₃ and ZnO) were all about 0.4 eV too shallow (34 to 71% of their depth). HSE06's gaps of GaN and AlN are 8% too narrow, and the other hybrids' 5 to 16% too wide. Oxides' gaps may be further off.", "relaxation_energies": "Missed. 20 were too large by 0.17 eV on average (53% of the measured mean), as an offset and not a factor, and the other hybrids' were larger still. In GaN about 0.07 eV of that comes from how the measured ones are defined. Changes within a host were good to 28%, and those over 0.1 eV had the right sign in 96% of pairs. Ten phonon energies were 37% too low, largely as they leave out the ions beyond the cell.", "light": "Missed. All 16 energies were too low, by 0.45 eV on average (17%; DD-r²SCAN's missed by 12% and HISS's by 11%) and by up to 1.3 in ZnO, though changes over 0.2 eV within a host all had the right sign. Ten widths in GaN were within 11% on average, but their order was unreliable.", "cross_sections": "Missed badly. 30 of 44 got a value. The 16 that release under three times their relaxation energy were off by a median factor of 10, and by up to 10⁵. The other 14 were off by a median factor of about 6,000, and by up to 10¹⁰ or more, nearly all too low, as were all 7 at attractive centres.", "barriers": "Missed. The cross-sections' own had a value for only 11, which missed by 0.02 eV on average, or as much as their size. Of the 16 classical barriers on the curves, 8 were under 0.1 eV, and the rest were 0.12 to 2.3 eV. So a high barrier or a small cross-section here doesn't show that the real capture is slow."}, "known_error": "A random sample, of 69 levels of 25 defects, was repeated in HSE06 in a cell about twice as large, at one k-point. In gaps over 2 eV the levels moved by 0.3% of the gap on average, the relaxation energies by 1.5% of their mean and the barriers by 5% of theirs. In narrower gaps those were 1.3%, 7% and 27%, the last mostly in a few cases. Cross-sections typically moved under twofold, but at worst by over 10⁵ (in Ge). By the later, fuller set of those repeats, about one in nine distances between the minima, and one in seven Huang–Rhys factors, moved by 10% or more. Searching 26 crossings in all coordinates changed their barriers by about 20% of their mean, and lowered 5 by over 0.1 eV. In a small cell, VASP's HSE06 repeated 172 sums of the two relaxation energies to 0.3% of their mean in the wider gaps, and to 0.5% in the narrower. In one more it ended in another electronic state, and was 55% higher. A barrier that rests on an extended curve is rough. Searching 61 defects again, with three times the random moves, found a lower state at 7 of their 183 stable charges (4%).", "definitions": "Q is the mass-weighted distance along the straight line from the higher charge's minimum (x = 0) to the lower's (x = 1). A charge's relaxation energy is its energy at the other's structure above its own minimum. Its phonon energy is from the cell's curvature along Q about that minimum, and its Huang–Rhys factor counts the phonons in its relaxation. A barrier on the curves is the least classical energy at which the two states meet, with the carrier at its band's edge. Tunnelling or a crossing off the line can make a real activation energy far lower, and a repulsive centre's field adds to it. Marcus's is (released − λ)²/4λ, for the mean relaxation energy λ, where the two are within twofold. A capture is inverted if it releases more than the final charge's relaxation energy. Light's energies are vertical ones, between the level and that band's edge. They're given where they lie in the gap and both charges keep the carrier on the defect, and don't show that it glows. A width is at half height, for a Gaussian. It takes one vibration along the line for all those in the cell, and so is narrower than they would give wherever soft and stiff ones both take part. A cross-section is for direct capture by many phonons alone, into one final structure, and is the coefficient over √(3kT/m), with the density-of-states mass. It leaves out capture through excited or hydrogen-like states, other vibrations, Auger capture and light, so a real one can be far larger. The carrier is taken to be in its band, though many oxides trap holes by themselves. A host's atom between the sites, with an empty site beside it, has sometimes just swung aside by about 1 Å, with its bonds whole. A small v is a vacancy.", "notes_with_values_in_HSE06_unless_they_name_another_method": ["Some of these results are doubtful; see the notes after them."], "band_gap_eV": {"HSE06": 3.21, "DD-r²SCAN": 3.69, "HISS": 4.06, "r²SCAN": 2.36}, "level_above_valence_band_eV": {"HSE06": 2.02, "DD-r²SCAN": 2.3, "HISS": 2.52, "r²SCAN": 1.47}, "distance_between_the_minima_u½Å": {"HSE06": 3.48, "DD-r²SCAN": 3.45, "HISS": 3.51, "r²SCAN": 3.43}, "longest_move_of_an_atom_Å": {"HSE06": 0.21, "DD-r²SCAN": 0.21, "HISS": 0.21, "r²SCAN": 0.2}, "part_of_each_relaxation_energy_from_ions_beyond_the_cell_eV": 0.14, "states": [{"charge": 1, "net_spin_μB": 1, "structure_in_HSE06": "One F lies 0.75 Å from a 4-fold site of N, with 1 B at 1.52 Å, 3 Ga at 2.43 to 2.44 Å and 3 N at 2.44 Å. One B lies 0.31 Å from a 4-fold site of Ga, with 1 F at 1.52 Å and 3 N at 1.60 to 1.61 Å. Those two atoms are 1.52 Å apart.", "relaxation_energy_eV": {"HSE06": 1.03, "DD-r²SCAN": 1.05, "HISS": 1.13, "r²SCAN": 0.96}, "phonon_energy_meV": {"HSE06": 24, "DD-r²SCAN": 24, "HISS": 25, "r²SCAN": 23}, "Huang_Rhys_factor": {"HSE06": 39.0, "DD-r²SCAN": 39.0, "HISS": 41.0, "r²SCAN": 37.0}}, {"charge": 0, "net_spin_μB": 0, "structure_in_HSE06": "One F lies 0.93 Å from a 4-fold site of N, with 1 B at 1.42 Å, 3 N at 2.36 Å and 3 Ga at 2.41 to 2.42 Å. One B lies 0.40 Å from a 4-fold site of Ga, with 1 F at 1.42 Å and 3 N at 1.61 to 1.62 Å. Those two atoms are 1.42 Å apart.", "relaxation_energy_eV": {"HSE06": 0.96, "DD-r²SCAN": 0.98, "HISS": 1.06, "r²SCAN": 0.89}, "phonon_energy_meV": {"HSE06": 26, "DD-r²SCAN": 27, "HISS": 27, "r²SCAN": 26}, "Huang_Rhys_factor": {"HSE06": 33.0, "DD-r²SCAN": 33.0, "HISS": 36.0, "r²SCAN": 30.0}}], "electron_capture": {"reaction": "B_Ga–F_N(+1) + e⁻ → B_Ga–F_N(0)", "centre": "attractive", "energy_released_eV": {"HSE06": 1.19, "DD-r²SCAN": 1.39, "HISS": 1.54, "r²SCAN": 0.89}, "barrier_on_the_curves_eV": {"HSE06": 0.02, "DD-r²SCAN": 0.06, "HISS": 0.07, "r²SCAN": 0.0}, "Marcus's_barrier_eV": {"HSE06": 0.01, "DD-r²SCAN": 0.04, "HISS": 0.04, "r²SCAN": 0.0}, "emitted_light_eV": {"HSE06": 0.23, "DD-r²SCAN": 0.41, "HISS": 0.48}, "absorbed_light_that_frees_the_carrier_eV": {"HSE06": 2.21, "DD-r²SCAN": 2.45, "HISS": 2.68, "r²SCAN": 1.85}, "doubts_on_the_cross_section": "A value over 2.1e-13 cm² passes what s-wave scattering allows at 300 K, so it only shows that the capture is very fast.", "direct_multiphonon_cross_section_at_300_K_cm²": {"HSE06": 1.1e-12, "DD-r²SCAN": 3.6e-13, "HISS": 2.6e-13, "r²SCAN": 1.6e-12}, "its_range_among_the_hybrids_in_decades": 0.6, "in_HSE06": {"coupling_eV_per_u½Å": 0.12, "coupling_taken_at": "B_Ga–F_N(0)", "Sommerfeld_factor_at_300_K": 7.4, "coefficient_at_300_K_cm³_per_s": 2.8e-05, "cross_section_cm²": {"150 K": 1.9e-12, "450 K": 7.6e-13}, "its_activation_energy_near_300_K_eV": -0.02}}, "hole_capture": {"reaction": "B_Ga–F_N(0) + h⁺ → B_Ga–F_N(+1)", "centre": "neutral", "energy_released_eV": {"HSE06": 2.02, "DD-r²SCAN": 2.3, "HISS": 2.52, "r²SCAN": 1.47}, "barrier_rests_on_an_extended_curve_in": "HSE06 and DD-r²SCAN", "barrier_on_the_curves_eV": {"r²SCAN": 0.08}, "Marcus's_barrier_eV": {"HSE06": 0.27, "DD-r²SCAN": 0.4, "HISS": 0.46, "r²SCAN": 0.08}, "emitted_light_eV": {"HSE06": 1.0, "DD-r²SCAN": 1.24, "HISS": 1.38, "r²SCAN": 0.52}, "its_width_at_0_K_eV": {"HSE06": 0.44, "DD-r²SCAN": 0.45, "HISS": 0.47}, "absorbed_light_that_frees_the_carrier_eV": {"HSE06": 2.99, "DD-r²SCAN": 3.28, "HISS": 3.58, "r²SCAN": 2.36}, "doubts_on_the_cross_section": "The coupling along the line is very weak, as it is where symmetry forbids it, so other vibrations, or a band just past the edge, may carry the capture.", "direct_multiphonon_cross_section_at_300_K_cm²": {"HSE06": 1.1e-20, "DD-r²SCAN": 3.7e-22, "HISS": 1e-22, "r²SCAN": 1.6e-18}, "its_range_among_the_hybrids_in_decades": 2.0, "in_HSE06": {"coupling_eV_per_u½Å": 0.0006, "coupling_taken_at": "B_Ga–F_N(+1)", "Sommerfeld_factor_at_300_K": 1.0, "coefficient_at_300_K_cm³_per_s": 1.1e-13, "cross_section_cm²": {"150 K": 2.3e-21, "450 K": 4e-20}, "its_activation_energy_near_300_K_eV": 0.08}}, "agreement_between_methods": {"the_level_lies": {"in the gap's upper half": "HSE06, DD-r²SCAN, HISS and r²SCAN"}, "the_lower_barrier_on_the_curves_is": {"the electron's": "HSE06, DD-r²SCAN, HISS and r²SCAN"}, "the_electron's_capture_is": {"inverted": "HSE06, DD-r²SCAN, HISS and r²SCAN"}, "the_hole's_capture_is": {"inverted": "HSE06, DD-r²SCAN, HISS and r²SCAN"}, "range_of_λ_among_the_hybrids_as_percent_of_its_mean": 10}, "atoms_in_HSE06": {"orbital_that_takes_the_carrier": "By Löwdin's projections at x = 0.5 and one k-point, which can make like atoms differ, it has 17% on Ga3 (mostly p), 17% on Ga2 (mostly p), 17% on Ga1 (mostly p), 6% on N11 (mostly p), 5% on N10 (mostly p) and 5% on N9 (mostly p), and 7% on the half of the atoms that is furthest from the defect.", "bonds_and_near_distances_that_change_most_Å_from_+1_to_0": ["F1–B1 1.517 → 1.425", "Ga2–N5 1.912 → 1.971", "Ga3–N7 1.911 → 1.970", "Ga3–N8 1.912 → 1.971", "Ga1–N4 1.911 → 1.969", "Ga1–N6 1.911 → 1.970"], "columns": "atom | place at x = 0, in Å from the defect's middle | move to x = 1, in Å | moments at x = 0 and 1, in μB | Bader charges likewise", "nearest_atoms": ["F1 | 0.00 0.00 0.76 | 0.00 0.00 -0.18 | 0.08 0.00 | -0.93 -0.93", "B1 | 0.00 0.00 -0.76 | 0.00 0.00 -0.09 | 0.01 0.00 | 2.27 2.27", "N1 | 1.35 0.78 -1.11 | 0.01 0.01 -0.07 | 0.00 0.00 | -1.81 -1.80", "N2 | -1.35 0.78 -1.11 | -0.01 0.01 -0.07 | 0.00 0.00 | -1.81 -1.80", "N3 | 0.00 -1.56 -1.11 | 0.00 -0.01 -0.07 | 0.00 0.00 | -1.81 -1.80", "Ga1 | -1.67 0.97 2.24 | 0.18 -0.10 0.02 | 0.15 0.00 | 1.50 1.34", "Ga2 | 0.01 -1.93 2.24 | 0.00 0.20 0.03 | 0.15 0.00 | 1.50 1.34", "Ga3 | 1.67 0.97 2.24 | -0.18 -0.10 0.03 | 0.16 0.00 | 1.50 1.32", "N4 | -3.14 0.00 1.50 | 0.05 0.01 0.01 | 0.01 0.00 | -1.67 -1.67", "N5 | -1.57 -2.73 1.50 | 0.03 0.03 0.01 | 0.02 0.00 | -1.67 -1.67", "N6 | -1.57 2.73 1.50 | 0.01 -0.04 0.01 | 0.02 0.00 | -1.67 -1.67", "N7 | 3.15 0.00 1.50 | -0.04 0.01 0.01 | 0.02 0.00 | -1.67 -1.67", "N8 | 1.58 2.73 1.50 | -0.01 -0.04 0.01 | 0.02 0.00 | -1.67 -1.67", "N9 | -1.60 0.92 4.16 | 0.00 0.00 0.05 | 0.05 0.00 | -1.67 -1.68", "N10 | 0.01 -1.85 4.16 | 0.00 -0.01 0.05 | 0.05 0.00 | -1.67 -1.68", "N11 | 1.61 0.93 4.16 | 0.01 0.00 0.06 | 0.05 0.00 | -1.67 -1.69"]}, "curves_in_HSE06": {"columns": "x | Q in u½Å | the cell's energy in eV above its own minimum, of B_Ga–F_N(+1) | of B_Ga–F_N(0). Brackets mark a point that the curve leaves out, as one charge's electrons are changing their state there or before it, and a dash one that wasn't obtained.", "points": ["-2.95 | -10.27 | 3.847 | –", "-1.51 | -5.25 | 1.165 | (2.737)", "-0.89 | -3.10 | 0.555 | (2.092)", "-0.41 | -1.42 | 0.128 | 1.432", "0.00 | 0.00 | 0.000 | 0.821", "0.25 | 0.87 | 0.052 | 0.489", "0.50 | 1.74 | 0.213 | 0.229", "0.75 | 2.61 | 0.488 | 0.060", "1.00 | 3.48 | 0.882 | 0.000", "1.39 | 4.82 | 1.730 | 0.159", "1.74 | 6.06 | (2.736) | 0.622", "2.09 | 7.27 | (3.623) | 1.424", "2.44 | 8.48 | – | 2.631"]}, "host_crystal": {"primitive_cell_Å": ["3.1839 0.0000 0.0000", "-1.5920 2.7574 0.0000", "0.0000 0.0000 5.1846"], "supercell_matrix": [[3, -1, 1], [-2, -3, 2], [1, -2, -2]], "nearest_image_Å": 12.6, "means_over_directions_in_r²SCAN": {"optical_permittivity": 5.43, "static_permittivity": 9.95, "mean_longitudinal_optical_phonon_meV": 91}, "masses_of_one_band_and_valley_in_HSE06": {"electron": {"density_of_states": 0.2, "harmonic_mean": 0.2}, "hole": {"density_of_states": 1.4, "harmonic_mean": 0.51}}}, "notes_on_the_results": {"notes_with_values_in_HSE06_unless_they_name_another_method": ["This B_Ga–F_N(+1) lies 0.07 eV above the lowest that was found at that charge, and so is metastable. The level between the two charges' lowest states is at 2.09 eV from the valence band's edge.", "B_Ga–F_N(+1) is never the lowest charge (a negative U), by at least 0.62 eV: +2 and 0 are equal at 2.71 eV from the valence band's edge."]}, "run_times": ["HSE06 relaxation and search for lower electronic states in our DFT code, 4 runs (156 atoms): 21 to 29 s each on one H100.", "HSE06 in our DFT code: both charges' relaxations, the points of both curves, and the searches for lower electronic states (156 atoms): 163 s on one H100.", "HSE06 relaxation of the perfect supercell, and band edges in the primitive cell, in our DFT code (156 atoms): 16 s on one H200.", "HSE06 electron–phonon couplings with the band edges in our DFT code (156 atoms): 122 s on one H100.", "DD-r²SCAN in our DFT code: both charges' relaxations, the points of both curves, and the searches for lower electronic states (156 atoms): 223 s on one H100.", "DD-r²SCAN relaxation of the perfect supercell, and band edges in the primitive cell, in our DFT code (156 atoms): 23 s on one H200.", "HISS in our DFT code: both charges' relaxations, the points of both curves, and the searches for lower electronic states (156 atoms): 238 s on one H100.", "HISS relaxation of the perfect supercell, and band edges in the primitive cell, in our DFT code (156 atoms): 27 s on one H200.", "r²SCAN in our DFT code: both charges' relaxations, the points of both curves, and the searches for lower electronic states (156 atoms): 849 s on 32 vCPUs (AMD EPYC 9755).", "r²SCAN relaxation of the perfect supercell, and band edges in the primitive cell, in our DFT code (156 atoms): 24 s on 32 vCPUs (AMD EPYC)."]}